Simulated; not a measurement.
{"formula": "Ba2Cu3O4Cl2", "space_group": "I4/mmm", "property": "surface energy and work function", "of": {"face": "(1 0 3)", "terminations": ["Cu, with O2Cl at 0.90 Å beneath it as cut", "O2Cl, with Ba at 0.58 Å beneath it as cut"]}, "method": {"name": "r²SCAN on a slab", "program": "dft", "known_error": "In our r²SCAN tests on four faces of Fe and Ni, work functions were 0.25 to 1.0 eV too low, and Fe's mean surface energy matched measurement; other magnets' are untested."}, "notes": ["The slab was started in the crystal's magnetic order, and no other was tried at the face.", "The surface stress is rough: in our test on one face of a metal, it went from 0.8 to 1.9 N/m with the mesh and the thickness.", "The moments are sizes, for each element's outermost atoms, however deep those lie. Each is within a sphere whose radius is about 0.4 of its atom's shortest bond, so a change in that bond at the face changes the value by that alone.", "The cut breaks 6.7 Ba–O (2.77 Å), 3.4 Ba–Cl (3.17 Å) and 3.4 Cu–O (1.94 Å) bonds per nm², for the two new faces together.", "The slab's two sides differ, so its energy and stress are their means, and any pair of numbers is in the order of the terminations.", "The slab is bare and stoichiometric. A learned potential (PET-OMat) chose its cut and starting positions, from which r²SCAN relaxed it, with its middle held. A reconstruction may have been missed, and no other thickness was tried.", "The remaining notes are on the crystal's structure and ground state.", "Without a U, r²SCAN can turn an insulating oxide or halide with moments into a metal.", "r²SCAN can give a metal moments that are too large, or that the real one lacks, and can choose the wrong order."], "caution": "The crystal's structure or ground state is in some doubt; see the notes after the results.", "structure": {"cell": {"a": 5.495, "c": 14.151}, "sites": [["Ba", "4e", 0, 0, 0.3623], ["Cu", "2a", 0, 0, 0], ["Cu", "4c", 0, 0.5, 0], ["O", "8h", 0.2475, 0.2475, 0], ["Cl", "4d", 0, 0.5, 0.25]], "relaxed_in": "r²SCAN", "starting_structure": "a measured one from the Crystallography Open Database", "slab": {"atoms": 33, "thickness_A": 10.7, "surface_cell": {"a": 5.5, "b": 11.2, "gamma": 104.2}}}, "values": {"mean_surface_energy_J_per_m2": 0.6, "work_function_eV": [3.53, 4.16], "mean_tensile_surface_stress_averaged_over_directions_N_per_m": 0.1, "outer_atoms_move_out_from_slab_middle_A": [{"Cu": 0.06}, {"O": -0.41, "Cl": -0.03}], "moment_within_spheres_of_topmost_atoms_μB": [{"Cu": 0.03}, {"Cu": {"least": 0.05, "greatest": 0.48}}], "their_moment_within_spheres_in_the_crystal_μB": [{"Cu": 0.49}, {"Cu": 0.56}]}, "ground_state": {"method": "r²SCAN", "program": "dft", "energy_above_hull_meV_per_atom": 2, "magnetic_order": "ferrimagnetic", "kind_of_order_is_decided_in_this_method": false}, "notes_on_the_results": {"notes": ["Another cut of this face gives 0.59 J/m².", "The remaining notes are on the crystal's structure and ground state.", "The magnetic order is undecided, since the lowest states are too close to rank with confidence."]}, "run_times": {"this_property": ["The learned potential PET-OMat, first guess at the structure, which DFT may not use (11 atoms): 7 s on 4 vCPUs (AMD EPYC).", "The learned potential PET-OMat, screening and relaxations of candidate slabs, 3 runs (at most 96 atoms): from 1.8 min (1 face) to 4.5 min (12 faces) on 16 vCPUs (AMD EPYC), summing to 8.3 min.", "r²SCAN relaxation in a fixed cell, 5 runs (spin-polarised, cell with vacuum): from 22 s (22 atoms, 49 k-points, 5 steps) to 8.7 min (66 atoms, 20 k-points, 6 steps) on 16 vCPUs, summing to 24 min.", "r²SCAN single point, 10 runs (spin-polarised): from 60 s (11 atoms, 10×10×10 k-mesh) to 7.7 min (66 atoms, 25 k-points, cell with vacuum) on 16 vCPUs, summing to 32 min.", "r²SCAN single point with band energies, 2 runs (66 atoms, spin-polarised, cell with vacuum): 3.2 min (25 k-points, bands at 14 k-points) and 12 min (35 k-points, bands at 17 k-points) on 16 vCPUs.", "Together these used 21 vCPU-hours.", "These runs were for 5 cuts of its faces together."]}}